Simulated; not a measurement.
{"formula": "InSiAs", "space_group": "Imm2", "property": "effective masses", "method": {"name": "r²SCAN+rVV10 without spin–orbit coupling or phonons, as the bare bands' conductivity masses, averaged over each edge's carriers at 300 K", "program": "The DFT code and BoltzTraP2 26.3.1", "known_error": "In our tests against HSE06 with spin–orbit coupling, r²SCAN's mean masses were 8% off for the electrons of 12 semiconductors and 13% off for the holes of nine, which were mostly too light."}, "notes": ["A carrier's mass is the harmonic mean over directions.", "The distance to the next band is the least at one k-point, among the states within 0.1 eV of the edge.", "Spin–orbit coupling on its heavy atoms can change the masses markedly.", "Coordinates of k are in the reciprocal axes of the conventional cell."], "caution": "The crystal's structure or ground state is in some doubt; see the notes after the results.", "values": {"electron_mass_mₑ": 0.3, "electron_masses_by_direction_mₑ": {"along a": 0.15, "along c": 0.58, "along b": 0.59}, "electron_density_of_states_mass_mₑ": 0.66, "effective_density_of_conduction_states_at_300_K_per_cm3": 1.3e+19, "conduction_bottom_at": "near k = (0, 1, 0.33)", "distance_to_the_next_conduction_band_eV": 0.32, "hole_mass_mₑ": 0.24, "hole_masses_by_direction_mₑ": {"along a": 0.1, "along c": 0.44, "along b": 2.1}, "hole_density_of_states_mass_mₑ": 0.43, "effective_density_of_valence_states_at_300_K_per_cm3": 7.1e+18, "valence_top_at": "Γ", "distance_to_the_next_valence_band_eV": 0.17}, "structure": {"cell": {"a": 4.079, "b": 12.426, "c": 5.942}, "sites": [["In", "4d", 0, 0.1576, 0], ["Si", "2a", 0, 0, 0.2834], ["Si", "2b", 0, 0.5, 0.9952], ["As", "4d", 0, 0.3431, 0.2215]], "relaxed_in": "r²SCAN+rVV10", "starting_structure": "a calculated one from the Alexandria database"}, "ground_state": {"method": "r²SCAN+rVV10", "program": "dft", "energy_above_hull_meV_per_atom": 93, "magnetic_order": "none"}, "notes_on_the_results": {"notes": ["The remaining notes are on the crystal's structure and ground state.", "At its size, the gap in r²SCAN+rVV10 is typically 20 to 40% too narrow, by our tests, and can be under half the real one."]}, "run_times": {"this_property": ["r²SCAN+rVV10 single point with band energies, 2 runs (6 atoms, 144 k-points): 15 s (bands at 66 k-points) and 15 s (bands at 106 k-points) on 4 vCPUs (AMD EPYC).", "r²SCAN+rVV10 single point with band energies, 4 runs (6 atoms, 144 k-points): from 10 s (bands at 320 k-points) to 15 s (bands at 252 k-points) on 16 vCPUs (AMD EPYC), summing to 50 s.", "BoltzTraP2, band interpolation and Boltzmann transport (6 atoms, 5 bands, 664 irreducible k-points): 40 s on 4 vCPUs (AMD EPYC).", "Together these used 18 vCPU-minutes."]}}